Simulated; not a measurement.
{"formula": "MgMn2AuN", "space_group": "P4/mmm", "property": "magnetic ground state among collinear orders", "method": {"name": "r²SCAN", "program": "dft", "known_error": "On metals of V to Ni other than oxides and halides in our tests, it told rightly whether a magnet has a net moment or is an antiferromagnet in 82 of 96, made strong magnets' net moments 14% too large on average, and gave moments to 13 of 22 that have no magnetic order. Its competing phases and elements may have used any of our builds. Put on one zero, their energies agreed within 0.13 meV per atom in nine of ten, but about one magnetic run in fifty ended in another state."}, "notes": ["The moments are spins alone, and a site's is that within a sphere whose radius is about 0.4 of its atom's shortest bond.", "The values with spin–orbit coupling rest on a further run, with no atom moved and the spins started along c. All the others leave it out.", "Plain r²SCAN's moments in the antiferromagnetic metals that we tested were about right where the measured ones are large, but 1 to 2 μB too high where those are about 2 μB or less. Plain r²SCAN also gives moments, small or large, to many metals that have no magnetic order.", "r²SCAN's large moments on Mn made several metals' volumes over 5% too large in our tests."], "caution": "Some of these results are doubtful; see the notes after them.", "values": {"magnetic_order": "antiferromagnetic", "kind_of_order_is_decided_in_this_method": true, "net_moment_μB_per_formula_unit": 0.0, "site_moments_μB": {"Mn": [3.39, -3.39]}, "with_spin_orbit": {"sizes_of_spin_moments_μB": {"Mn": 3.39}}, "without_it_on_the_same_k_points": {"sizes_of_spin_moments_μB": {"Mn": 3.39}}, "list_of_orders": [{"order": "the ground state's order (spins opposed in all of the Mn–Mn pairs at 2.84 Å, none of the other Mn–Mn pairs at 4.02 Å, none of the bridged Mn–Mn pairs at 4.02 Å and none of the Mn–Mn pairs at 4.23 Å)", "energy_meV_per_magnetic_atom": -111}, {"order": "spins opposed in all of the Mn–Mn pairs at 2.84 Å, none of the other Mn–Mn pairs at 4.02 Å, none of the bridged Mn–Mn pairs at 4.02 Å and all of the Mn–Mn pairs at 4.23 Å", "energy_meV_per_magnetic_atom": -67}, {"order": "spins opposed in half of the Mn–Mn pairs at 2.84 Å, none of the other Mn–Mn pairs at 4.02 Å, all of the bridged Mn–Mn pairs at 4.02 Å and all of the Mn–Mn pairs at 4.23 Å", "energy_meV_per_magnetic_atom": -53}, {"order": "parallel spins", "energy_meV_per_magnetic_atom": 0}]}, "structure": {"cell": {"a": 4.015, "c": 4.28}, "sites": [["Mg", "1a", 0, 0, 0], ["Mn", "2e", 0, 0.5, 0.5], ["Au", "1c", 0.5, 0.5, 0], ["N", "1b", 0, 0, 0.5]], "relaxed_in": "r²SCAN", "starting_structure": "a calculated one from the Alexandria database"}, "ground_state": {"method": "r²SCAN", "program": "dft", "energy_above_hull_meV_per_atom": 29}, "notes_on_the_results": {"notes": ["By their coarse meshes of k-points, the list's energies can be several meV off.", "Spins are opposed in all of the Mn–Mn pairs at 2.84 Å and in none at 4.01 Å. The spins form alternating (100) layers, 2.0 Å apart. The pairs that N bridges at over 140° are Mn–N–Mn at 4.01 Å (180°), all parallel.", "This is the lowest state found from eight collinear starts. The list's distances and energies, per Mn, are from rougher runs with fewer k-points, on the structure relaxed from parallel spins. With the two compared states relaxed and with the full k-points, this state lies 109 meV per Mn below parallel spins. The list leaves out further states, from −34 up."]}}